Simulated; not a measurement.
{"formula": "Mn2PdO6", "space_group": "P-31m", "property": "lattice thermal conductivity", "of": {"temperature_K": 300}, "method": {"name": "the phonons' Boltzmann equation with three-phonon, four-phonon and isotope scattering but none by spins, and wave-like tunnelling between branches, on forces from r²SCAN+U+rVV10", "program": "The DFT code, phono3py 4.13 and FourPhonon 1.3, with our own scripts for the force constants", "known_error": "In our test of r²SCAN+rVV10 near 300 K on 14 crystals of layers or chains, and none of molecules, it was typically a factor of 1.4 from the measured value, and mostly too high. None of those was a metal or a magnet, or held hydrogen."}, "notes": ["The conductivity is a mean over directions, for the perfect lattice as it is at 0 K, whether or not that survives to this temperature.", "The force constants were fitted to the forces in 52 randomly displaced supercells, with Born charges found by perturbation theory with PBEsol+U, on the crystal as relaxed in that, with a U of 3.9 eV on Mn.", "Across weak bonds the value is the least sure: in three layered crystals, other random supercells moved it by 11 to 24%, and the ratio of the best direction to the worst by up to 37%.", "The forces are those of the antiferromagnetic state that was calculated, at 0 K. Heat that the spins carry is left out, and so is their scattering of phonons. That scattering would lower the lattice's part, above all where the spins are disordered. In our test at 300 K, MnF₂, MnO and MnTe, and NiO and Fe₂O₃ with a U, came out at 0.7 to 1.4 times their measured conductivities, but Cr₂O₃ at 3.4 times.", "The strongest bonds set the cubic forces' share, which says little of a loosely held atom.", "The carriers' medians are weighted by the heat that each mode carries, and that of the free path needn't be the product of the other two. These medians follow whichever modes still carry the heat, so more scattering can raise them.", "The carriers' speed along a direction is only its part that way, and the figures that name no direction are of the mean.", "Branches are counted from the lowest at each wavevector.", "The phonons' mesh has 1,331 wavevectors, and a listed mode's share of the heat is that of all its equivalent wavevectors together. The modes nearest Γ also stand for the longer waves that the mesh misses, so their shares, and those of the lowest frequencies, depend on the mesh.", "The grains' walls are taken to scatter every phonon. The values by axis within one grain include tunnelling.", "The crystal is taken as perfectly ordered, and any mixing of its elements on one kind of site, as in a solid solution, would usually lower the conductivity, and greatly if their masses differ widely.", "The heat capacity and the diffusivity too are the vibrations' alone.", "Wavevectors q are in the reciprocal axes of the conventional cell.", "The remaining notes are on the crystal's structure and ground state.", "In our tests on oxides, the gap in r²SCAN with a U missed measured ones by 0.5 eV on average, and was about as often too wide as too narrow.", "r²SCAN+U+rVV10 can choose the wrong magnetic order, or give one to a crystal that really has none."], "structure": {"cell": {"a": 5.052, "c": 4.375}, "sites": [["Mn", "2c", "1/3", "2/3", 0], ["Pd", "1a", 0, 0, 0], ["O", "6k", 0.3462, 0, 0.2197]], "relaxed_in": "r²SCAN+U+rVV10 (U = 1.7 eV on Mn)", "starting_structure": "a calculated one from the Alexandria database"}, "values": {"conductivity_W_per_m_K": 99, "conductivity_by_axis_W_per_m_K": {"a": 150, "b": 150, "c": 5.0}, "isotopically_pure_conductivity_W_per_m_K": 100, "conductivity_in_100_nm_grains_W_per_m_K": 41, "conductivity_by_axis_within_one_100_nm_grain_W_per_m_K": {"a": 60, "b": 60, "c": 2.7}, "frequency_below_which_heat_is_carried_in_100_nm_grains_cm-1": {"50%": 150, "90%": 314}, "percent_of_heat_by_the_lowest_three_branches_in_100_nm_grains": 62, "lattice_thermal_diffusivity_mm2_per_s": 37, "isochoric_heat_capacity_MJ_per_m3_K": 2.68, "heat_carriers": {"median_free_path_nm": 130, "median_speed_km_per_s": 4.7, "median_lifetime_ps": 24, "percent_of_heat_capacity_that_carries_half_the_heat": 3.8}, "heat_carriers_along_the_best_direction": {"median_speed_km_per_s": 3.9, "median_lifetime_ps": 24, "percent_of_heat_capacity_that_carries_half_the_heat": 2.4}, "heat_carriers_along_the_worst_direction": {"median_speed_km_per_s": 1.3, "median_lifetime_ps": 31, "percent_of_heat_capacity_that_carries_half_the_heat": 0.61}, "frequency_below_which_heat_is_carried_cm-1": {"50%": 114, "90%": 267}, "percent_of_heat_by_frequency_cm-1": {"0 to 50": 9, "50 to 100": 32, "100 to 150": 25, "150 to 200": 17, "200 to 250": 5, "250 to 300": 5, "300 to 350": 3, "over 350": 3}, "percent_of_heat_by_branch": {"1": 12, "2": 28, "3": 35, "4": 8, "5": 3, "6": 4, "7 to 27": 9}, "modes_that_carry_the_most_heat": [{"branch": 3, "at": "q = (1/11, 0, 1/11)", "equivalent_wavevectors": 12, "frequency_cm-1": 58, "speed_km_per_s": 7.8, "lifetime_ps": 110, "percent_of_heat": 5.0}, {"branch": 3, "at": "q = (1/11, 0, 0)", "equivalent_wavevectors": 6, "frequency_cm-1": 57, "speed_km_per_s": 8.1, "lifetime_ps": 150, "percent_of_heat": 4.0}, {"branch": 2, "at": "q = (1/11, 0, 1/11)", "equivalent_wavevectors": 12, "frequency_cm-1": 37, "speed_km_per_s": 5.0, "lifetime_ps": 140, "percent_of_heat": 2.7}, {"branch": 2, "at": "q = (1/11, 0, 0)", "equivalent_wavevectors": 6, "frequency_cm-1": 35, "speed_km_per_s": 5.1, "lifetime_ps": 180, "percent_of_heat": 2.0}, {"branch": 3, "at": "q = (1/11, 0, 2/11)", "equivalent_wavevectors": 12, "frequency_cm-1": 61, "speed_km_per_s": 7.3, "lifetime_ps": 57, "percent_of_heat": 1.8}, {"branch": 3, "at": "q = (2/11, 0, 1/11)", "equivalent_wavevectors": 12, "frequency_cm-1": 111, "speed_km_per_s": 7.5, "lifetime_ps": 34, "percent_of_heat": 1.1}, {"branch": 2, "at": "q = (1/11, 0, 2/11)", "equivalent_wavevectors": 12, "frequency_cm-1": 40, "speed_km_per_s": 4.5, "lifetime_ps": 80, "percent_of_heat": 1.0}, {"branch": 3, "at": "q = (1/11, 1/11, 0)", "equivalent_wavevectors": 6, "frequency_cm-1": 97, "speed_km_per_s": 7.8, "lifetime_ps": 48, "percent_of_heat": 0.9}], "heat_capacity_weighted_anharmonic_linewidth_percent_of_frequency": 0.28, "cubic_forces_at_classical_thermal_displacements_percent_of_harmonic": 13, "four_phonon_percent_of_heat_carrying_phonons_scattering": 4, "tunnelling_percent_of_conductivity": 0}, "ground_state": {"method": "r²SCAN+U+rVV10", "program": "dft", "energy_above_hull_meV_per_atom": 78, "magnetic_order": "antiferromagnetic"}, "notes_on_the_results": {"notes": ["The conductivity would be 5% higher without four-phonon scattering, and 18% lower in the relaxation-time approximation.", "Our own correction for the longest sound waves, which phono3py's mesh samples poorly, gives 6% of the conductivity.", "By the fitted force constants, the lowest optical mode at Γ is 187 cm⁻¹, with 47% of its kinetic energy on Pd, 30% on Mn and 23% on O; and the lowest mode of the waves that double the cell, at A, is 37 cm⁻¹, moving the atoms mostly perpendicular to c, with 36% of its kinetic energy on Mn, 35% on Pd and 29% on O. Under 40 cm⁻¹ the fit can be off by tens of cm⁻¹, and can hide a weak instability. A mode can be low because its atoms are heavy, so these shares needn't show which atom is held most loosely.", "A separate calculation of its harmonic spectrum, by frozen waves, found no imaginary mode at its own wavevectors."]}, "run_times": {"this_property": ["Drawing of randomly displaced supercells: 2 s on 4 vCPUs (AMD EPYC).", "r²SCAN+U+rVV10 single point, 56 runs (spin-polarised): from 14 s (54 atoms, 6 k-points) to 48 s (90 atoms, 2×2×2 k-mesh) on 16 vCPUs (AMD EPYC), summing to 25 min.", "PBEsol+U single point (18 atoms, 48 k-points, spin-polarised): 13 s on 4 vCPUs (AMD EPYC).", "PBEsol+U relaxation, 2 runs (18 atoms, 48 k-points, spin-polarised): 12 s (2 steps) and 21 s (11 steps) on 4 vCPUs (AMD EPYC).", "PBEsol+U relaxation (18 atoms, 256 k-points, spin-polarised, 2 steps): 17 s on 16 vCPUs (AMD EPYC).", "PBEsol+U single point with band energies, 3 runs (18 atoms, 256 k-points, spin-polarised): from 9 s (bands at 30 k-points) to 14 s (bands at 35 k-points) on 16 vCPUs (AMD EPYC), summing to 36 s.", "PBEsol+U DFPT permittivity and Born charges with their ground state (18 atoms, 75 k-points, further k-points of its own for the field's response, spin-polarised): 39 s on 16 vCPUs (AMD EPYC).", "phono3py and FourPhonon, phonon Boltzmann transport with three-phonon scattering and randomly sampled four-phonon processes, after a fit of force constants to given forces (9 atoms, 1,331 three-phonon q-points): 5.3 min on 16 vCPUs (AMD EPYC).", "Together these used 8.7 vCPU-hours."]}}